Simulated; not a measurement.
{"material": "TiC on InGaP₂(001)", "family": "semiconductors under one contact", "design": {"semiconductor": "InGaP2", "face": "(001)", "contact": "TiC"}, "name": "TiC on InGaP₂(001)", "semiconductor": "InGaP2", "semiconductor_face": "(001)", "contact": "TiC", "contact_structure": "rock salt", "contact_space_group": "Fm-3m", "spin": "none, so any magnetic order is left out", "terminating_element": null, "segregated_element": null, "method": "Periodic cells of alternating semiconductor and contact, each with two interfaces and its own orientation of the contact, which takes the strain. The learned potential PET-MAD chose each cell's endings and arrangement. Our DFT code then relaxed all but the semiconductor's middle in r²SCAN (PAW, 480 eV). A barrier joins r²SCAN's Fermi level to the bulk's HSE06 band edges through the electrostatic potential in that middle, with spin–orbit coupling in the valence edge. It and the interface energy are means of the cell's two interfaces. The interface energy is against the bulk semiconductor and the strained contact, whose strain energy is the learned potential's, at the chemical potentials given, which are in the middle of any range that is left free, and against the pure element for any added atoms. That with no reservoir has each cell at the potentials that favour it least, of those that the two crystals allow with the difference between the two mixed elements held as given. A relaxation has settled once its forces are under 0.12 eV/Å and the next step promises under 0.03 eV, or once they are under 0.35 eV/Å and two steps have gained under 0.03 eV.", "check_against_measurements": {"summary": "The calculated electron barriers were compared with 84 published values, for cleanly laid metals and a few silicides on 16 semiconductors, and their difference between two semiconductors under one contact was 0.42 eV off (root mean square), or 0.38 eV without two partly finished cases. Diamond, SiC, GaN and ZnO were then set aside, as their barriers had been 0.6 to 1.2 eV off in separate checks of changing the contact, and on the other eleven it was 0.30 eV off, against 0.58 eV for predicting none, with barriers that were 0.16 eV too low on average, and nearly 0.4 eV on ZnS, ZnTe and CdTe. The difference between two contacts on one III–V crystal was worse than predicting none, and so was that between two nitrides or other such compounds on Si or Ge. On Ge, counting a later comparison, six of the seven contacts that were calculated under 0.35 eV measure 0.49 to 0.60. The ordered alloys, InAs, GaSb, AlSb, AlP, BP, BAs, BeTe, CdSe, the polar faces of CdS, compound contacts on any of these but Si and Ge, hole barriers, interface energies and the effect of changing the face are unchecked.", "properties": {"electron barrier": {"bar": "missed, with an error in a change of 0.42 eV, against a bar of 0.40 and 1.50 for predicting no change, once two partly finished cases are counted", "least_change_taken_as_resolved": "0.45 eV"}}, "failed": {"a barrier's change between two contacts on one III–V crystal": "an error in a change of 0.22 eV, against a bar of 0.40 and 0.17 for predicting no change", "a barrier's change between two nitrides or other such compounds on Si or Ge": "an error in a change of 0.36 eV, against a bar of 0.40 and 0.26 for predicting no change"}}, "notes": ["every interface is clean and at 0 K; the search lets the outer 3 to 4 Å of each crystal mix, which for a reactive metal can take up most or all of the contact, as that may be only 11 Å thick", "the search is short and can miss the lowest arrangement, and the barriers have no image lowering or band bending", "the k-mesh is shifted to leave out the zone's centre, so states at a band's very edge aren't sampled; a negative barrier means that the Fermi level lies in the band, and its size is rough", "VASP supplied the band edges' small steps from the k-mesh to the true extrema, and the spin–orbit shift", "the two mixed elements' chemical potentials differ as the energies of formation of InP and GaP do, or as nearly as the contact allows", "InGaP₂ is an ordered crystal, which stands for the alloy with equal parts"], "caution": "Some of these results are doubtful; see the notes after them.", "electron_barrier_eV": 0.61, "hole_barrier_eV": 1.13, "hse06_band_gap_eV": 1.73, "interface_energy_J_per_m2": 0.5, "interface_energy_with_no_reservoir_J_per_m2": 1.61, "values_are": "means over the cells", "cells_without_a_result": 0, "barrier_standard_error_eV": 0.09, "barrier_standard_error_is": "from the difference between a cell's two interfaces", "chemical_potentials_against_the_elements_eV": {"In": -0.35, "Ga": -0.64, "P": -0.35, "Ti": -1.04, "C": -1.04}, "cells": [{"contact_face": "(111)", "contact_strains_percent": [2.8, -4.0], "area_angstrom2": 96.1, "formula": "C60Ga23In25P56Ti72", "electron_barrier_eV": 0.61, "hole_barrier_eV": 1.13, "interface_energy_J_per_m2": 0.52, "rough_electron_barriers_at_the_semiconductors_upper_and_lower_faces_from_the_field_in_its_middle_eV": [0.76, 0.46], "k_mesh": [4, 4, 1], "largest_force_eV_per_angstrom": 0.083, "relaxation_settled": true, "thickest_mixed_layer_angstrom": 0.0, "contact_atoms": 132, "contact_atoms_over_3.6_angstrom_from_the_semiconductors": 86, "structure_from_the_learned_potential": {"lattice_angstrom": [[4.002, 8.004, 0.0], [-8.004, 8.004, 0.0], [-1.798, 0.013, 39.264]], "species": ["Ti", "Ti", "Ti", "Ti", "Ti", "Ti", "Ti", "Ti", "Ti", "Ti", "Ti", "Ti", "C", "C", "C", "C", "C", "C", "C", "C", "C", "C", "C", "C", "Ti", "Ti", "Ti", "Ti", "Ti", "Ti", "Ti", "Ti", "Ti", "Ti", "Ti", "Ti", "P", "P", "P", "P", "P", "P", "P", "P", "In", "In", "In", "In", "In", "In", "P", "P", "P", "P", "P", "P", "Ga", "Ga", "Ga", "Ga", "Ga", "Ga", "P", "P", "P", "P", "P", "P", "In", "In", "In", "In", "In", "In", "P", "P", "P", "P", "P", "P", "Ga", "Ga", "Ga", "Ga", "Ga", "Ga", "P", "P", "P", "P", "P", "P", "In", "In", "In", "In", "In", "In", "P", "P", "P", "P", "P", "P", "Ga", "Ga", "Ga", "Ga", "Ga", "Ga", "P", "P", "P", "P", "P", "P", "In", "In", "In", "In", "In", "In", "P", "P", "P", "P", "P", "P", "Ga", "Ga", "Ga", "Ga", "In", "Ga", "P", "P", "P", "P", "P", "P", "Ti", "Ti", "Ti", "Ti", "Ti", "Ti", "Ti", "Ti", "Ti", "Ti", "Ti", "Ti", "C", "C", "C", "C", "C", "C", "C", "C", "C", "C", "C", "C", "Ti", "Ti", "Ti", "Ti", "Ti", "Ti", "Ti", "Ti", "Ti", "Ti", "Ti", "Ti", "C", "C", "C", "C", "C", "C", "C", "C", "C", "C", "C", "C", "Ti", "Ti", "Ti", "Ti", "Ti", "Ti", "Ti", "Ti", "Ti", "Ti", "Ti", "Ti", "C", "C", "C", "C", "C", "C", "C", "C", "C", "C", "C", "C", "Ti", "Ti", "Ti", "Ti", "Ti", "Ti", "Ti", "Ti", "Ti", "Ti", "Ti", "Ti", "C", "C", "C", "C", "C", "C", "C", "C", "C", "C", "C", "C"], "cartesian_positions_angstrom": [[-7.316, 8.87, -16.008], [1.672, 8.856, -16.002], [-4.653, 14.177, -15.995], [-5.65, 6.181, -15.993], [0.334, 6.188, -15.981], [-0.976, 3.521, -15.986], [-2.659, 6.191, -15.977], [0.013, 11.516, -15.978], [-4.322, 8.858, -15.965], [-1.328, 8.847, -15.955], [-5.981, 11.519, -15.956], [-2.993, 11.515, -15.951], [-3.225, 15.046, -14.678], [1.763, 7.062, -14.665], [-4.224, 7.055, -14.66], [-2.509, 4.393, -14.665], [-0.885, 1.759, -14.648], [-1.526, 12.393, -14.621], [-1.219, 7.074, -14.613], [-5.895, 9.796, -14.596], [0.449, 4.419, -14.58], [0.121, 9.73, -14.558], [-4.528, 12.418, -14.559], [-2.89, 9.742, -14.542], [3.251, 7.988, -13.68], [-5.836, 8.001, -13.598], [1.926, 5.299, -13.564], [-2.396, 2.641, -13.58], [-1.108, 5.31, -13.541], [-2.996, 13.308, -13.537], [0.262, 7.97, -13.527], [-4.049, 5.28, -13.534], [-1.437, 10.639, -13.516], [-2.825, 7.959, -13.504], [0.577, 2.623, -13.48], [-4.439, 10.657, -13.387], [-4.954, 6.663, -11.758], [-7.626, 8.704, -11.684], [-4.442, 8.754, -11.644], [-2.289, 4.126, -11.614], [-2.572, 11.753, -11.602], [1.856, 3.862, -11.602], [-1.238, 8.0, -11.539], [2.088, 8.15, -11.487], [1.951, 5.984, -10.03], [-2.002, 6.069, -9.964], [-1.994, 9.881, -9.927], [-2.04, 2.18, -9.897], [-6.023, 9.991, -9.846], [-2.076, 13.702, -9.757], [0.004, 5.984, -8.391], [-4.108, 13.99, -8.362], [-3.974, 5.972, -8.322], [-0.015, 10.057, -8.331], [-0.04, 2.058, -8.317], [-3.98, 9.995, -8.305], [-3.958, 4.011, -6.983], [-4.014, 7.992, -7.014], [-3.993, 11.992, -7.006], [-0.036, 0.022, -7.045], [0.02, 4.029, -7.009], [0.0, 8.008, -7.071], [-1.982, 12.017, -5.718], [-6.032, 7.999, -5.739], [-5.988, 12.006, -5.712], [1.979, 8.0, -5.734], [-1.966, 4.004, -5.698], [-1.993, 7.998, -5.737], [-2.001, 10.005, -4.164], [-6.003, 6.003, -4.164], [-6.003, 10.005, -4.164], [2.001, 6.003, -4.164], [-2.001, 2.001, -4.164], [-2.001, 6.003, -4.164], [0.0, 10.005, -2.616], [-4.002, 6.003, -2.616], [-4.002, 10.005, -2.616], [-4.002, 14.007, -2.616], [0.0, 2.001, -2.616], [0.0, 6.003, -2.616], [-4.002, 4.002, -1.308], [-4.002, 8.004, -1.308], [-4.002, 12.006, -1.308], [0.0, 0.0, -1.308], [0.0, 4.002, -1.308], [0.0, 8.004, -1.308], [-2.001, 12.006, 0.0], [-6.003, 8.004, 0.0], [-6.003, 12.006, 0.0], [2.001, 8.004, 0.0], [-2.001, 4.002, 0.0], [-2.001, 8.004, 0.0], [-2.001, 10.005, 1.549], [-6.003, 6.003, 1.549], [-6.003, 10.005, 1.549], [2.001, 6.003, 1.549], [-2.001, 2.001, 1.549], [-2.001, 6.003, 1.549], [0.0, 10.005, 3.098], [-4.002, 6.003, 3.098], [-4.002, 10.005, 3.098], [-4.002, 14.007, 3.098], [0.0, 2.001, 3.098], [0.0, 6.003, 3.098], [-4.002, 4.002, 4.406], [-4.002, 8.004, 4.406], [-4.002, 12.006, 4.406], [0.0, 0.0, 4.406], [0.0, 4.002, 4.406], [0.0, 8.004, 4.406], [-2.002, 12.028, 5.677], [-6.014, 8.073, 5.732], [-6.011, 12.018, 5.723], [2.011, 7.993, 5.76], [-1.994, 3.987, 5.708], [-1.995, 7.893, 5.695], [-1.993, 9.955, 7.087], [-6.017, 6.04, 7.203], [-1.926, 2.024, 7.293], [-1.947, 5.925, 7.333], [1.979, 5.975, 7.327], [-6.105, 10.072, 7.34], [-3.939, 10.085, 8.642], [-0.041, 9.9, 8.654], [-4.042, 5.902, 8.775], [-3.964, 14.094, 8.83], [0.02, 5.853, 8.972], [-0.045, 2.23, 9.007], [-0.136, 11.859, 9.928], [-3.762, 12.034, 9.953], [0.016, 7.963, 9.991], [-0.123, 0.133, 10.072], [-4.013, 8.053, 10.151], [-0.012, 4.138, 10.799], [-1.929, 11.614, 11.442], [1.898, 8.087, 11.449], [-1.813, 7.992, 11.482], [-6.227, 8.3, 11.49], [-2.532, 3.537, 11.526], [-5.304, 11.566, 11.563], [-4.851, 9.735, 13.284], [-4.37, 4.34, 13.293], [-1.776, 9.742, 13.295], [-0.078, 7.097, 13.312], [-3.442, 12.338, 13.304], [1.282, 9.738, 13.307], [0.269, 1.661, 13.324], [-1.372, 4.383, 13.372], [1.541, 4.382, 13.395], [-3.034, 7.067, 13.403], [2.864, 7.05, 13.422], [-6.098, 7.026, 13.472], [-3.322, 10.599, 14.372], [-0.292, 10.609, 14.373], [-1.274, 2.593, 14.399], [-4.621, 7.943, 14.414], [-2.938, 5.286, 14.416], [-6.32, 10.585, 14.425], [-1.949, 13.232, 14.428], [-4.971, 13.277, 14.44], [0.038, 5.344, 14.452], [-7.644, 7.943, 14.447], [-1.626, 7.951, 14.482], [1.371, 7.944, 14.484], [-1.856, 11.496, 15.764], [-0.185, 8.837, 15.78], [-3.189, 8.838, 15.783], [-2.854, 3.493, 15.781], [-1.51, 6.169, 15.789], [-4.861, 11.491, 15.786], [2.812, 8.838, 15.798], [0.143, 3.488, 15.796], [-4.513, 6.142, 15.792], [1.472, 6.167, 15.808], [-6.193, 8.834, 15.808], [-3.528, 14.142, 15.811], [-3.064, 7.06, 17.01], [-1.395, 4.387, 17.005], [0.278, 1.724, 17.012], [-6.06, 7.052, 17.008], [-4.394, 4.383, 16.994], [1.277, 9.733, 17.006], [2.946, 7.058, 17.019], [-3.394, 12.385, 17.002], [-1.727, 9.728, 17.001], [-0.06, 7.066, 17.018], [1.608, 4.384, 17.011], [-4.728, 9.725, 17.005], [-1.942, 13.286, 18.28], [-0.274, 10.62, 18.276], [1.395, 7.955, 18.287], [-4.946, 13.287, 18.289], [-3.274, 10.619, 18.281], [-1.61, 7.955, 18.283], [0.058, 5.284, 18.286], [-6.276, 10.622, 18.291], [-4.608, 7.95, 18.283], [-2.941, 5.285, 18.278], [-1.274, 2.618, 18.285], [-7.608, 7.95, 18.288], [-4.489, 6.176, 19.536], [-2.821, 3.51, 19.534], [2.853, 8.846, 19.541], [-3.485, 14.178, 19.54], [-1.82, 11.511, 19.535], [-0.153, 8.847, 19.539], [1.515, 6.176, 19.542], [-4.821, 11.511, 19.543], [-3.154, 8.846, 19.541], [-1.488, 6.179, 19.537], [0.182, 3.509, 19.541], [-6.152, 8.845, 19.544], [-3.365, 12.406, 20.795], [-1.7, 9.744, 20.794], [-0.03, 7.074, 20.792], [1.637, 4.404, 20.8], [-4.697, 9.742, 20.805], [-3.034, 7.076, 20.793], [-1.364, 4.409, 20.792], [0.311, 1.74, 20.795], [-6.03, 7.076, 20.794], [-4.365, 4.407, 20.787], [1.307, 9.745, 20.788], [2.975, 7.075, 20.791], [-1.908, 13.293, 22.064], [-0.245, 10.636, 22.065], [1.422, 7.969, 22.061], [-4.914, 13.29, 22.069], [-3.25, 10.63, 22.085], [-1.588, 7.969, 22.072], [0.083, 5.293, 22.07], [-6.248, 10.634, 22.089], [-4.58, 7.973, 22.076], [-2.916, 5.299, 22.06], [-1.238, 2.636, 22.068], [-7.576, 7.969, 22.065]]}, "structure_relaxed_in_r2scan": {"lattice_angstrom": [[4.002, 8.004, 0.0], [-8.004, 8.004, 0.0], [-1.81, 0.026, 39.186]], "species": ["Ti", "Ti", "Ti", "Ti", "Ti", "Ti", "Ti", "Ti", "Ti", "Ti", "Ti", "Ti", "C", "C", "C", "C", "C", "C", "C", "C", "C", "C", "C", "C", "Ti", "Ti", "Ti", "Ti", "Ti", "Ti", "Ti", "Ti", "Ti", "Ti", "Ti", "Ti", "P", "P", "P", "P", "P", "P", "P", "P", "In", "In", "In", "In", "In", "In", "P", "P", "P", "P", "P", "P", "Ga", "Ga", "Ga", "Ga", "Ga", "Ga", "P", "P", "P", "P", "P", "P", "In", "In", "In", "In", "In", "In", "P", "P", "P", "P", "P", "P", "Ga", "Ga", "Ga", "Ga", "Ga", "Ga", "P", "P", "P", "P", "P", "P", "In", "In", "In", "In", "In", "In", "P", "P", "P", "P", "P", "P", "Ga", "Ga", "Ga", "Ga", "Ga", "Ga", "P", "P", "P", "P", "P", "P", "In", "In", "In", "In", "In", "In", "P", "P", "P", "P", "P", "P", "Ga", "Ga", "Ga", "Ga", "In", "Ga", "P", "P", "P", "P", "P", "P", "Ti", "Ti", "Ti", "Ti", "Ti", "Ti", "Ti", "Ti", "Ti", "Ti", "Ti", "Ti", "C", "C", "C", "C", "C", "C", "C", "C", "C", "C", "C", "C", "Ti", "Ti", "Ti", "Ti", "Ti", "Ti", "Ti", "Ti", "Ti", "Ti", "Ti", "Ti", "C", "C", "C", "C", "C", "C", "C", "C", "C", "C", "C", "C", "Ti", "Ti", "Ti", "Ti", "Ti", "Ti", "Ti", "Ti", "Ti", "Ti", "Ti", "Ti", "C", "C", "C", "C", "C", "C", "C", "C", "C", "C", "C", "C", "Ti", "Ti", "Ti", "Ti", "Ti", "Ti", "Ti", "Ti", "Ti", "Ti", "Ti", "Ti", "C", "C", "C", "C", "C", "C", "C", "C", "C", "C", "C", "C"], "cartesian_positions_angstrom": [[-7.304, 8.852, -16.0], [1.683, 8.841, -15.977], [-4.649, 14.165, -15.989], [-5.639, 6.178, -15.981], [0.338, 6.185, -15.968], [-0.976, 3.516, -15.974], [-2.65, 6.184, -15.963], [0.026, 11.509, -15.98], [-4.312, 8.851, -15.954], [-1.328, 8.829, -15.938], [-5.974, 11.504, -15.953], [-2.986, 11.504, -15.948], [-3.203, 15.055, -14.674], [1.781, 7.058, -14.651], [-4.216, 7.056, -14.664], [-2.5, 4.38, -14.65], [-0.877, 1.736, -14.613], [-1.537, 12.39, -14.59], [-1.214, 7.055, -14.613], [-5.889, 9.774, -14.617], [0.455, 4.415, -14.576], [0.126, 9.714, -14.521], [-4.532, 12.419, -14.559], [-2.872, 9.733, -14.533], [3.266, 7.941, -13.644], [-5.791, 7.993, -13.602], [1.923, 5.306, -13.535], [-2.394, 2.659, -13.551], [-1.078, 5.31, -13.506], [-3.036, 13.313, -13.525], [0.263, 7.936, -13.506], [-4.028, 5.271, -13.542], [-1.432, 10.644, -13.499], [-2.804, 7.928, -13.476], [0.612, 2.599, -13.507], [-4.43, 10.655, -13.398], [-4.885, 6.664, -11.753], [-7.55, 8.717, -11.716], [-4.409, 8.774, -11.652], [-2.38, 4.125, -11.588], [-2.638, 11.77, -11.598], [1.794, 3.84, -11.596], [-1.204, 7.994, -11.501], [2.078, 8.156, -11.493], [1.948, 5.96, -10.092], [-2.013, 6.06, -9.951], [-1.983, 9.918, -9.94], [-2.038, 2.183, -9.914], [-6.043, 9.993, -9.836], [-2.088, 13.689, -9.788], [0.012, 5.985, -8.397], [-4.117, 14.0, -8.38], [-3.997, 5.971, -8.317], [-0.01, 10.057, -8.333], [-0.056, 2.057, -8.306], [-3.983, 9.983, -8.318], [-3.955, 4.012, -6.981], [-4.029, 7.988, -7.01], [-3.995, 11.993, -7.023], [-0.052, 0.014, -7.048], [0.017, 4.034, -7.01], [-0.006, 8.002, -7.08], [-1.988, 12.018, -5.72], [-6.045, 8.001, -5.733], [-5.987, 12.007, -5.713], [1.968, 8.001, -5.728], [-1.967, 4.006, -5.691], [-2.002, 7.998, -5.736], [-2.001, 10.005, -4.164], [-6.003, 6.003, -4.164], [-6.003, 10.005, -4.164], [2.001, 6.003, -4.164], [-2.001, 2.001, -4.164], [-2.001, 6.003, -4.164], [0.0, 10.005, -2.616], [-4.002, 6.003, -2.616], [-4.002, 10.005, -2.616], [-4.002, 14.007, -2.616], [0.0, 2.001, -2.616], [0.0, 6.003, -2.616], [-4.002, 4.002, -1.308], [-4.002, 8.004, -1.308], [-4.002, 12.006, -1.308], [0.0, 0.0, -1.308], [0.0, 4.002, -1.308], [0.0, 8.004, -1.308], [-2.001, 12.006, 0.0], [-6.003, 8.004, 0.0], [-6.003, 12.006, 0.0], [2.001, 8.004, 0.0], [-2.001, 4.002, 0.0], [-2.001, 8.004, 0.0], [-2.001, 10.005, 1.549], [-6.003, 6.003, 1.549], [-6.003, 10.005, 1.549], [2.001, 6.003, 1.549], [-2.001, 2.001, 1.549], [-2.001, 6.003, 1.549], [0.0, 10.005, 3.098], [-4.002, 6.003, 3.098], [-4.002, 10.005, 3.098], [-4.002, 14.007, 3.098], [0.0, 2.001, 3.098], [0.0, 6.003, 3.098], [-4.002, 4.002, 4.406], [-4.002, 8.004, 4.406], [-4.002, 12.006, 4.406], [0.0, 0.0, 4.406], [0.0, 4.002, 4.406], [0.0, 8.004, 4.406], [-2.008, 12.014, 5.681], [-6.013, 8.071, 5.729], [-6.011, 11.999, 5.728], [2.011, 7.993, 5.751], [-1.998, 3.992, 5.7], [-1.999, 7.898, 5.686], [-2.03, 9.941, 7.11], [-6.028, 6.036, 7.201], [-1.923, 2.027, 7.289], [-1.947, 5.931, 7.328], [1.964, 5.97, 7.317], [-6.104, 10.051, 7.374], [-3.952, 9.988, 8.704], [-0.048, 9.893, 8.637], [-4.049, 5.871, 8.762], [-3.976, 14.071, 8.822], [0.01, 5.844, 8.964], [-0.063, 2.212, 9.024], [-0.128, 11.835, 9.926], [-3.752, 11.989, 9.927], [-0.011, 7.96, 9.975], [-0.164, 0.098, 10.089], [-4.06, 7.922, 10.288], [0.009, 4.168, 10.871], [-1.922, 11.742, 11.456], [1.844, 8.088, 11.47], [-1.789, 8.063, 11.516], [-6.309, 8.423, 11.516], [-2.545, 3.55, 11.555], [-5.259, 11.642, 11.591], [-4.819, 9.742, 13.32], [-4.376, 4.376, 13.343], [-1.746, 9.734, 13.345], [-0.077, 7.122, 13.347], [-3.439, 12.368, 13.35], [1.27, 9.723, 13.359], [0.278, 1.671, 13.366], [-1.365, 4.392, 13.396], [1.539, 4.402, 13.411], [-3.033, 7.074, 13.418], [2.887, 7.047, 13.418], [-6.055, 7.006, 13.428], [-3.305, 10.619, 14.392], [-0.277, 10.646, 14.422], [-1.282, 2.617, 14.426], [-4.616, 7.948, 14.43], [-2.925, 5.297, 14.444], [-6.306, 10.606, 14.438], [-1.944, 13.242, 14.472], [-4.97, 13.287, 14.472], [0.045, 5.352, 14.472], [-7.616, 7.952, 14.439], [-1.614, 7.963, 14.51], [1.395, 7.945, 14.502], [-1.844, 11.508, 15.791], [-0.177, 8.849, 15.819], [-3.178, 8.844, 15.815], [-2.843, 3.501, 15.81], [-1.498, 6.182, 15.814], [-4.853, 11.509, 15.815], [2.82, 8.842, 15.822], [0.153, 3.507, 15.835], [-4.507, 6.159, 15.813], [1.484, 6.181, 15.823], [-6.175, 8.836, 15.814], [-3.511, 14.149, 15.821], [-3.059, 7.073, 17.01], [-1.381, 4.397, 17.003], [0.286, 1.735, 17.001], [-6.052, 7.062, 17.0], [-4.384, 4.396, 16.996], [1.286, 9.742, 17.005], [2.957, 7.07, 17.014], [-3.392, 12.398, 17.003], [-1.72, 9.736, 17.001], [-0.052, 7.078, 17.018], [1.613, 4.393, 17.007], [-4.721, 9.735, 16.995], [-1.938, 13.292, 18.274], [-0.272, 10.63, 18.278], [1.399, 7.963, 18.285], [-4.939, 13.296, 18.28], [-3.272, 10.628, 18.276], [-1.605, 7.96, 18.285], [0.062, 5.295, 18.283], [-6.272, 10.627, 18.282], [-4.605, 7.956, 18.278], [-2.939, 5.293, 18.271], [-1.271, 2.625, 18.284], [-7.605, 7.957, 18.277], [-4.487, 6.185, 19.516], [-2.819, 3.518, 19.514], [2.855, 8.856, 19.515], [-3.483, 14.187, 19.518], [-1.819, 11.52, 19.512], [-0.151, 8.855, 19.518], [1.518, 6.186, 19.518], [-4.818, 11.52, 19.522], [-3.153, 8.855, 19.521], [-1.486, 6.189, 19.516], [0.184, 3.519, 19.521], [-6.149, 8.855, 19.516], [-3.364, 12.414, 20.753], [-1.701, 9.746, 20.76], [-0.031, 7.081, 20.753], [1.64, 4.409, 20.754], [-4.697, 9.746, 20.76], [-3.036, 7.081, 20.754], [-1.363, 4.413, 20.753], [0.31, 1.743, 20.752], [-6.032, 7.082, 20.752], [-4.364, 4.413, 20.744], [1.305, 9.749, 20.753], [2.976, 7.08, 20.75], [-1.914, 13.296, 22.026], [-0.252, 10.641, 22.029], [1.417, 7.977, 22.02], [-4.92, 13.297, 22.031], [-3.251, 10.639, 22.048], [-1.589, 7.976, 22.035], [0.081, 5.304, 22.028], [-6.248, 10.644, 22.046], [-4.58, 7.978, 22.034], [-2.916, 5.302, 22.02], [-1.244, 2.643, 22.028], [-7.578, 7.977, 22.015]]}}, {"contact_face": "(111)", "contact_strains_percent": [6.8, 2.8], "area_angstrom2": 80.1, "formula": "C45Ga20In21P46Ti54", "electron_barrier_eV": 0.49, "hole_barrier_eV": 1.24, "interface_energy_J_per_m2": 0.12, "rough_electron_barriers_at_the_semiconductors_upper_and_lower_faces_from_the_field_in_its_middle_eV": [0.55, 0.43], "k_mesh": [6, 2, 1], "largest_force_eV_per_angstrom": 0.072, "relaxation_settled": true, "thickest_mixed_layer_angstrom": 0.0, "contact_atoms": 99, "contact_atoms_over_3.6_angstrom_from_the_semiconductors": 63, "structure_from_the_learned_potential": {"lattice_angstrom": [[4.002, 4.002, 0.0], [-12.006, 8.004, 0.0], [-4.737, 1.344, 38.699]], "species": ["Ti", "Ti", "Ti", "Ti", "Ti", "Ti", "Ti", "Ti", "Ti", "C", "C", "C", "C", "C", "C", "C", "C", "C", "Ti", "Ti", "Ti", "Ti", "Ti", "Ti", "Ti", "Ti", "Ti", "P", "P", "P", "P", "P", "P", "In", "In", "In", "In", "In", "P", "P", "P", "P", "P", "Ga", "Ga", "Ga", "Ga", "Ga", "P", "P", "P", "P", "P", "In", "In", "In", "In", "In", "P", "P", "P", "P", "P", "Ga", "Ga", "Ga", "Ga", "Ga", "P", "P", "P", "P", "P", "In", "In", "In", "In", "In", "P", "P", "P", "P", "P", "Ga", "Ga", "Ga", "Ga", "Ga", "P", "P", "P", "P", "P", "In", "In", "In", "In", "In", "P", "P", "P", "P", "P", "Ga", "Ga", "Ga", "Ga", "In", "Ga", "P", "P", "P", "P", "P", "Ti", "Ti", "Ti", "Ti", "Ti", "Ti", "Ti", "Ti", "Ti", "C", "C", "C", "C", "C", "C", "C", "C", "C", "Ti", "Ti", "Ti", "Ti", "Ti", "Ti", "Ti", "Ti", "Ti", "C", "C", "C", "C", "C", "C", "C", "C", "C", "Ti", "Ti", "Ti", "Ti", "Ti", "Ti", "Ti", "Ti", "Ti", "C", "C", "C", "C", "C", "C", "C", "C", "C", "Ti", "Ti", "Ti", "Ti", "Ti", "Ti", "Ti", "Ti", "Ti", "C", "C", "C", "C", "C", "C", "C", "C", "C"], "cartesian_positions_angstrom": [[-11.165, 8.746, -15.765], [-1.392, 2.945, -15.754], [-0.521, 6.049, -15.752], [-8.961, 6.494, -15.74], [-3.63, 5.181, -15.742], [-2.724, 8.293, -15.736], [-5.844, 7.407, -15.733], [1.719, 3.837, -15.743], [-8.087, 9.628, -15.727], [-1.858, 4.715, -14.453], [-9.428, 8.31, -14.445], [-8.533, 11.365, -14.385], [-6.277, 9.166, -14.371], [-4.977, 3.837, -14.372], [1.259, 5.612, -14.362], [0.375, 2.506, -14.339], [-7.188, 6.051, -14.315], [-4.058, 6.919, -14.306], [-3.143, 3.418, -13.461], [-6.689, 11.005, -13.428], [-7.634, 7.856, -13.39], [-2.255, 6.499, -13.376], [-0.936, 1.057, -13.365], [-0.066, 4.263, -13.35], [-5.483, 5.587, -13.312], [-4.51, 8.642, -13.297], [-9.934, 10.027, -13.293], [-11.303, 8.463, -11.546], [1.635, 4.074, -11.538], [-5.993, 7.786, -11.501], [-2.519, 8.11, -11.499], [-1.876, 4.068, -11.497], [-9.184, 7.765, -11.458], [-2.031, 6.067, -9.935], [-1.998, 2.074, -9.903], [-5.873, 9.823, -9.893], [1.971, 2.142, -9.89], [-5.996, 5.94, -9.786], [-7.967, 10.018, -8.428], [-0.023, 6.051, -8.377], [-3.972, 5.982, -8.316], [-0.017, 2.037, -8.316], [-7.979, 5.959, -8.244], [-8.013, 8.028, -7.042], [-3.987, 3.994, -7.011], [-3.99, 7.972, -6.97], [0.011, 0.008, -7.052], [-0.014, 4.04, -7.034], [-10.005, 8.008, -5.735], [-1.98, 7.995, -5.704], [-6.018, 8.003, -5.721], [2.006, 4.003, -5.745], [-1.995, 4.005, -5.713], [-6.003, 10.005, -4.164], [-2.001, 6.003, -4.164], [-6.003, 6.003, -4.164], [2.001, 2.001, -4.164], [-2.001, 2.001, -4.164], [-8.004, 6.003, -2.616], [0.0, 6.003, -2.616], [-4.002, 6.003, -2.616], [-8.004, 10.005, -2.616], [0.0, 2.001, -2.616], [-8.004, 8.004, -1.308], [-4.002, 4.002, -1.308], [-4.002, 8.004, -1.308], [0.0, 0.0, -1.308], [0.0, 4.002, -1.308], [-10.005, 8.004, 0.0], [-2.001, 8.004, 0.0], [-6.003, 8.004, 0.0], [2.001, 4.002, 0.0], [-2.001, 4.002, 0.0], [-6.003, 10.005, 1.549], [-2.001, 6.003, 1.549], [-6.003, 6.003, 1.549], [2.001, 2.001, 1.549], [-2.001, 2.001, 1.549], [-8.004, 6.003, 3.098], [0.0, 6.003, 3.098], [-4.002, 6.003, 3.098], [-8.004, 10.005, 3.098], [0.0, 2.001, 3.098], [-8.004, 8.004, 4.406], [-4.002, 4.002, 4.406], [-4.002, 8.004, 4.406], [0.0, 0.0, 4.406], [0.0, 4.002, 4.406], [-9.983, 7.994, 5.727], [-2.014, 8.041, 5.74], [-6.008, 7.989, 5.756], [2.002, 3.99, 5.716], [-2.006, 3.968, 5.658], [-1.961, 5.962, 7.162], [-2.083, 2.005, 7.236], [-10.008, 9.994, 7.273], [-5.959, 10.008, 7.287], [-6.024, 6.022, 7.368], [-0.061, 2.151, 8.706], [-3.907, 5.797, 8.729], [-7.967, 10.19, 8.787], [-0.064, 5.948, 8.826], [-8.055, 5.868, 8.971], [-3.751, 7.735, 9.956], [-0.165, 0.223, 9.971], [-3.972, 3.898, 10.134], [-0.057, 3.994, 10.166], [-7.432, 9.276, 11.074], [-8.605, 6.585, 11.213], [1.993, 4.057, 11.456], [-5.965, 4.176, 11.475], [-2.046, 3.617, 11.476], [-10.439, 8.632, 11.523], [-5.387, 7.513, 11.568], [-6.496, 6.122, 13.261], [1.098, 2.525, 13.273], [-7.869, 11.493, 13.282], [-3.437, 7.093, 13.289], [-2.105, 1.69, 13.323], [-4.326, 3.877, 13.34], [-8.836, 8.274, 13.376], [-5.664, 9.191, 13.388], [-1.25, 4.753, 13.449], [-0.34, 1.235, 14.302], [-4.747, 5.65, 14.308], [0.571, 4.334, 14.33], [-9.231, 10.106, 14.329], [-1.646, 6.576, 14.35], [-3.867, 8.769, 14.352], [-7.002, 7.864, 14.365], [-10.145, 6.988, 14.383], [-2.546, 3.462, 14.448], [-7.463, 9.654, 15.698], [2.322, 3.87, 15.702], [-6.119, 4.317, 15.709], [-8.328, 6.535, 15.71], [-10.579, 8.756, 15.715], [-3.012, 5.219, 15.722], [-0.771, 2.985, 15.722], [-5.234, 7.421, 15.718], [0.127, 6.122, 15.725], [-6.559, 6.095, 16.864], [-3.449, 6.991, 16.867], [-8.794, 8.316, 16.863], [-5.676, 9.2, 16.864], [1.001, 2.54, 16.863], [-7.904, 11.433, 16.86], [-1.22, 4.766, 16.876], [-2.11, 1.646, 16.87], [-4.34, 3.879, 16.876], [-10.124, 6.975, 18.118], [-7.016, 7.874, 18.118], [-0.345, 1.195, 18.119], [-9.237, 10.088, 18.118], [-2.557, 3.429, 18.13], [0.546, 4.317, 18.12], [-4.79, 5.644, 18.121], [-1.671, 6.532, 18.122], [-3.906, 8.756, 18.116], [-8.353, 6.531, 19.336], [-5.24, 7.421, 19.336], [-10.573, 8.752, 19.339], [-7.462, 9.644, 19.337], [-0.787, 2.971, 19.341], [2.325, 3.86, 19.34], [-3.012, 5.198, 19.338], [0.103, 6.087, 19.34], [-6.128, 4.309, 19.337], [-7.906, 11.422, 20.553], [-8.797, 8.307, 20.555], [-2.121, 1.628, 20.549], [0.979, 2.525, 20.553], [-4.351, 3.862, 20.547], [-1.23, 4.75, 20.554], [-6.582, 6.078, 20.543], [-3.464, 6.975, 20.548], [-5.683, 9.191, 20.551], [-10.144, 6.966, 21.82], [-7.03, 7.861, 21.809], [-0.345, 1.178, 21.818], [-9.248, 10.07, 21.823], [-2.58, 3.413, 21.8], [0.54, 4.298, 21.806], [-4.799, 5.628, 21.805], [-1.69, 6.518, 21.809], [-3.913, 8.742, 21.804]]}, "structure_relaxed_in_r2scan": {"lattice_angstrom": [[4.002, 4.002, 0.0], [-12.006, 8.004, 0.0], [-4.722, 1.358, 38.619]], "species": ["Ti", "Ti", "Ti", "Ti", "Ti", "Ti", "Ti", "Ti", "Ti", "C", "C", "C", "C", "C", "C", "C", "C", "C", "Ti", "Ti", "Ti", "Ti", "Ti", "Ti", "Ti", "Ti", "Ti", "P", "P", "P", "P", "P", "P", "In", "In", "In", "In", "In", "P", "P", "P", "P", "P", "Ga", "Ga", "Ga", "Ga", "Ga", "P", "P", "P", "P", "P", "In", "In", "In", "In", "In", "P", "P", "P", "P", "P", "Ga", "Ga", "Ga", "Ga", "Ga", "P", "P", "P", "P", "P", "In", "In", "In", "In", "In", "P", "P", "P", "P", "P", "Ga", "Ga", "Ga", "Ga", "Ga", "P", "P", "P", "P", "P", "In", "In", "In", "In", "In", "P", "P", "P", "P", "P", "Ga", "Ga", "Ga", "Ga", "In", "Ga", "P", "P", "P", "P", "P", "Ti", "Ti", "Ti", "Ti", "Ti", "Ti", "Ti", "Ti", "Ti", "C", "C", "C", "C", "C", "C", "C", "C", "C", "Ti", "Ti", "Ti", "Ti", "Ti", "Ti", "Ti", "Ti", "Ti", "C", "C", "C", "C", "C", "C", "C", "C", "C", "Ti", "Ti", "Ti", "Ti", "Ti", "Ti", "Ti", "Ti", "Ti", "C", "C", "C", "C", "C", "C", "C", "C", "C", "Ti", "Ti", "Ti", "Ti", "Ti", "Ti", "Ti", "Ti", "Ti", "C", "C", "C", "C", "C", "C", "C", "C", "C"], "cartesian_positions_angstrom": [[-11.188, 8.727, -15.749], [-1.4, 2.942, -15.748], [-0.528, 6.048, -15.741], [-8.965, 6.493, -15.728], [-3.635, 5.165, -15.737], [-2.749, 8.273, -15.731], [-5.856, 7.387, -15.727], [1.705, 3.819, -15.729], [-8.09, 9.62, -15.718], [-1.878, 4.692, -14.44], [-9.451, 8.289, -14.429], [-8.544, 11.368, -14.372], [-6.287, 9.165, -14.354], [-4.997, 3.823, -14.381], [1.249, 5.608, -14.358], [0.368, 2.502, -14.337], [-7.18, 6.049, -14.312], [-4.057, 6.927, -14.298], [-3.176, 3.414, -13.45], [-6.706, 11.006, -13.416], [-7.62, 7.859, -13.389], [-2.256, 6.472, -13.376], [-0.964, 1.064, -13.367], [-0.084, 4.281, -13.36], [-5.468, 5.568, -13.334], [-4.516, 8.645, -13.307], [-9.951, 10.011, -13.299], [-11.339, 8.463, -11.535], [1.599, 4.07, -11.528], [-5.992, 7.795, -11.487], [-2.495, 8.125, -11.509], [-1.923, 4.075, -11.501], [-9.168, 7.81, -11.463], [-2.01, 6.096, -9.963], [-1.992, 2.064, -9.927], [-5.865, 9.839, -9.911], [1.973, 2.127, -9.897], [-5.964, 5.932, -9.798], [-7.959, 10.018, -8.426], [-0.012, 6.046, -8.376], [-3.946, 5.984, -8.308], [-0.015, 2.031, -8.316], [-7.967, 5.959, -8.254], [-8.008, 8.025, -7.051], [-3.979, 3.992, -7.016], [-3.984, 7.973, -6.974], [0.013, 0.004, -7.053], [-0.016, 4.034, -7.04], [-10.002, 8.01, -5.73], [-1.975, 7.998, -5.699], [-6.013, 8.004, -5.716], [2.003, 4.004, -5.738], [-1.994, 4.006, -5.705], [-6.003, 10.005, -4.164], [-2.001, 6.003, -4.164], [-6.003, 6.003, -4.164], [2.001, 2.001, -4.164], [-2.001, 2.001, -4.164], [-8.004, 6.003, -2.616], [0.0, 6.003, -2.616], [-4.002, 6.003, -2.616], [-8.004, 10.005, -2.616], [0.0, 2.001, -2.616], [-8.004, 8.004, -1.308], [-4.002, 4.002, -1.308], [-4.002, 8.004, -1.308], [0.0, 0.0, -1.308], [0.0, 4.002, -1.308], [-10.005, 8.004, 0.0], [-2.001, 8.004, 0.0], [-6.003, 8.004, 0.0], [2.001, 4.002, 0.0], [-2.001, 4.002, 0.0], [-6.003, 10.005, 1.549], [-2.001, 6.003, 1.549], [-6.003, 6.003, 1.549], [2.001, 2.001, 1.549], [-2.001, 2.001, 1.549], [-8.004, 6.003, 3.098], [0.0, 6.003, 3.098], [-4.002, 6.003, 3.098], [-8.004, 10.005, 3.098], [0.0, 2.001, 3.098], [-8.004, 8.004, 4.406], [-4.002, 4.002, 4.406], [-4.002, 8.004, 4.406], [0.0, 0.0, 4.406], [0.0, 4.002, 4.406], [-9.987, 7.994, 5.726], [-2.018, 8.045, 5.733], [-6.012, 7.999, 5.751], [2.001, 3.986, 5.715], [-2.006, 3.971, 5.654], [-1.974, 5.966, 7.164], [-2.086, 2.006, 7.241], [-10.013, 9.987, 7.292], [-5.968, 10.008, 7.315], [-6.048, 6.028, 7.377], [-0.075, 2.156, 8.715], [-3.924, 5.79, 8.72], [-7.981, 10.188, 8.813], [-0.071, 5.962, 8.818], [-8.059, 5.882, 8.999], [-3.749, 7.73, 9.96], [-0.196, 0.223, 9.991], [-3.992, 3.9, 10.152], [-0.089, 4.013, 10.179], [-7.41, 9.263, 11.098], [-8.599, 6.606, 11.253], [1.936, 4.092, 11.458], [-5.967, 4.105, 11.479], [-2.072, 3.647, 11.491], [-10.515, 8.668, 11.568], [-5.361, 7.466, 11.582], [-6.476, 6.12, 13.29], [1.098, 2.519, 13.306], [-7.835, 11.486, 13.323], [-3.433, 7.08, 13.324], [-2.126, 1.68, 13.362], [-4.308, 3.851, 13.368], [-8.81, 8.296, 13.374], [-5.666, 9.183, 13.376], [-1.234, 4.769, 13.446], [-0.341, 1.218, 14.323], [-4.747, 5.643, 14.321], [0.576, 4.331, 14.354], [-9.235, 10.1, 14.349], [-1.641, 6.578, 14.374], [-3.87, 8.761, 14.36], [-6.995, 7.869, 14.374], [-10.119, 6.991, 14.385], [-2.528, 3.478, 14.447], [-7.454, 9.651, 15.729], [2.342, 3.872, 15.72], [-6.113, 4.326, 15.732], [-8.322, 6.536, 15.721], [-10.556, 8.767, 15.733], [-3.005, 5.214, 15.738], [-0.767, 2.984, 15.732], [-5.22, 7.435, 15.729], [0.123, 6.11, 15.743], [-6.555, 6.097, 16.848], [-3.443, 6.993, 16.857], [-8.785, 8.322, 16.858], [-5.669, 9.204, 16.857], [1.002, 2.54, 16.854], [-7.894, 11.432, 16.846], [-1.213, 4.77, 16.872], [-2.108, 1.649, 16.858], [-4.334, 3.878, 16.863], [-10.122, 6.978, 18.112], [-7.013, 7.87, 18.114], [-0.339, 1.197, 18.12], [-9.236, 10.092, 18.123], [-2.557, 3.422, 18.124], [0.554, 4.313, 18.116], [-4.788, 5.648, 18.12], [-1.671, 6.54, 18.119], [-3.902, 8.756, 18.118], [-8.346, 6.536, 19.306], [-5.234, 7.421, 19.306], [-10.57, 8.757, 19.312], [-7.458, 9.649, 19.311], [-0.788, 2.97, 19.312], [2.33, 3.862, 19.311], [-3.011, 5.197, 19.314], [0.105, 6.09, 19.314], [-6.122, 4.312, 19.308], [-7.901, 11.422, 20.505], [-8.797, 8.308, 20.504], [-2.119, 1.635, 20.51], [0.985, 2.526, 20.515], [-4.341, 3.864, 20.499], [-1.23, 4.75, 20.507], [-6.578, 6.086, 20.499], [-3.463, 6.974, 20.509], [-5.687, 9.197, 20.506], [-10.137, 6.971, 21.771], [-7.027, 7.863, 21.759], [-0.34, 1.185, 21.769], [-9.246, 10.076, 21.778], [-2.574, 3.413, 21.76], [0.542, 4.302, 21.755], [-4.796, 5.633, 21.761], [-1.685, 6.522, 21.762], [-3.911, 8.745, 21.749]]}}, {"contact_face": "(100)", "contact_strains_percent": [3.4, 3.4], "area_angstrom2": 80.1, "formula": "C49Ga20In20P46Ti56", "electron_barrier_eV": 0.72, "hole_barrier_eV": 1.01, "interface_energy_J_per_m2": 0.86, "rough_electron_barriers_at_the_semiconductors_upper_and_lower_faces_from_the_field_in_its_middle_eV": [0.5, 0.94], "k_mesh": [4, 4, 1], "largest_force_eV_per_angstrom": 0.083, "relaxation_settled": true, "thickest_mixed_layer_angstrom": 0.0, "contact_atoms": 105, "contact_atoms_over_3.6_angstrom_from_the_semiconductors": 67, "structure_from_the_learned_potential": {"lattice_angstrom": [[4.002, 8.004, 0.0], [-8.004, 4.002, 0.0], [0.661, -0.112, 38.743]], "species": ["Ti", "Ti", "Ti", "Ti", "Ti", "Ti", "Ti", "C", "C", "C", "Ti", "C", "C", "C", "C", "C", "Ti", "Ti", "Ti", "Ti", "Ti", "Ti", "Ti", "Ti", "C", "C", "C", "P", "P", "P", "P", "P", "P", "In", "In", "In", "In", "In", "P", "P", "P", "P", "P", "Ga", "Ga", "Ga", "Ga", "Ga", "P", "P", "P", "P", "P", "In", "In", "In", "In", "In", "P", "P", "P", "P", "P", "Ga", "Ga", "Ga", "Ga", "Ga", "P", "P", "P", "P", "P", "In", "In", "In", "In", "In", "P", "P", "P", "P", "P", "Ga", "Ga", "Ga", "Ga", "Ga", "P", "P", "P", "P", "P", "In", "In", "In", "In", "In", "P", "P", "P", "P", "P", "Ga", "Ga", "Ga", "Ga", "Ga", "P", "P", "P", "P", "P", "C", "C", "Ti", "C", "C", "C", "Ti", "Ti", "Ti", "C", "Ti", "Ti", "Ti", "Ti", "C", "C", "C", "C", "Ti", "Ti", "C", "Ti", "C", "Ti", "C", "Ti", "Ti", "Ti", "C", "Ti", "Ti", "Ti", "Ti", "Ti", "Ti", "Ti", "Ti", "Ti", "C", "C", "C", "C", "C", "C", "C", "C", "Ti", "Ti", "Ti", "Ti", "Ti", "Ti", "Ti", "Ti", "C", "C", "C", "C", "C", "C", "C", "C", "Ti", "Ti", "Ti", "Ti", "Ti", "Ti", "Ti", "Ti", "C", "C", "C", "C", "C", "C", "C", "C"], "cartesian_positions_angstrom": [[1.825, 6.866, -15.112], [-4.161, 4.858, -15.109], [-0.184, 2.862, -15.065], [-2.155, 8.816, -15.072], [-3.165, 1.872, -15.06], [-7.166, 3.864, -15.058], [-1.197, 5.865, -15.057], [0.832, 4.864, -14.997], [-0.153, 7.86, -14.995], [-3.173, 6.837, -14.99], [-5.16, 7.825, -15.025], [-6.164, 5.845, -14.972], [-5.169, 2.847, -14.969], [-4.18, 9.854, -14.971], [-1.175, 0.853, -14.963], [-2.189, 3.864, -14.946], [0.792, 4.901, -13.009], [-4.138, 9.712, -12.988], [-5.255, 2.692, -12.981], [-0.262, 7.769, -12.954], [-1.171, 0.847, -12.95], [-6.08, 5.941, -12.952], [-3.071, 6.92, -12.92], [-2.136, 4.076, -12.889], [-5.167, 7.846, -12.886], [-2.184, 8.811, -12.884], [-1.164, 5.88, -12.868], [-0.155, 2.884, -12.34], [-7.137, 3.857, -12.317], [-3.176, 1.925, -12.27], [1.839, 6.843, -12.078], [-1.79, 8.42, -11.153], [-4.96, 7.442, -11.157], [-2.145, 5.662, -10.155], [-2.076, 2.666, -9.903], [2.068, 5.618, -9.788], [-5.954, 5.407, -9.722], [-1.965, 10.534, -9.668], [-0.092, 5.953, -8.506], [-0.052, 2.014, -8.42], [-3.922, 5.978, -8.275], [-4.004, 10.035, -8.253], [-3.937, 2.044, -8.253], [-3.958, 4.025, -6.927], [-3.972, 7.98, -7.004], [-0.093, 0.056, -7.008], [0.012, 4.009, -7.078], [0.009, 7.963, -7.108], [-6.038, 4.014, -5.723], [1.999, 4.005, -5.737], [1.95, 7.997, -5.709], [-1.942, 4.001, -5.688], [-1.962, 7.996, -5.732], [-2.001, 10.005, -4.164], [-6.003, 6.003, -4.164], [2.001, 6.003, -4.164], [-2.001, 2.001, -4.164], [-2.001, 6.003, -4.164], [0.0, 10.005, -2.616], [-4.002, 6.003, -2.616], [-4.002, 10.005, -2.616], [0.0, 2.001, -2.616], [0.0, 6.003, -2.616], [-4.002, 4.002, -1.308], [-4.002, 8.004, -1.308], [0.0, 0.0, -1.308], [0.0, 4.002, -1.308], [0.0, 8.004, -1.308], [-6.003, 4.002, 0.0], [2.001, 4.002, 0.0], [2.001, 8.004, 0.0], [-2.001, 4.002, 0.0], [-2.001, 8.004, 0.0], [-2.001, 10.005, 1.549], [-6.003, 6.003, 1.549], [2.001, 6.003, 1.549], [-2.001, 2.001, 1.549], [-2.001, 6.003, 1.549], [0.0, 10.005, 3.098], [-4.002, 6.003, 3.098], [-4.002, 10.005, 3.098], [0.0, 2.001, 3.098], [0.0, 6.003, 3.098], [-4.002, 4.002, 4.406], [-4.002, 8.004, 4.406], [0.0, 0.0, 4.406], [0.0, 4.002, 4.406], [0.0, 8.004, 4.406], [-6.012, 4.032, 5.715], [1.971, 4.008, 5.706], [1.999, 8.037, 5.754], [-1.97, 3.95, 5.702], [-1.988, 7.964, 5.718], [-1.934, 10.003, 7.189], [-1.912, 5.929, 7.242], [1.932, 6.0, 7.248], [-6.161, 6.039, 7.278], [-1.928, 2.033, 7.351], [-4.033, 5.955, 8.589], [-3.983, 10.029, 8.684], [-3.983, 1.986, 8.824], [0.023, 5.857, 8.937], [-0.038, 1.976, 9.103], [-3.784, 7.994, 9.787], [-4.455, 4.023, 10.013], [0.162, 7.931, 10.054], [-4.06, 11.805, 10.225], [0.078, 3.956, 10.642], [-1.789, 8.119, 11.314], [-5.362, 7.473, 11.35], [-2.77, 4.731, 11.42], [-6.303, 3.804, 11.801], [2.462, 6.854, 12.134], [-4.57, 7.752, 12.967], [-1.525, 8.776, 12.979], [-3.476, 9.587, 13.016], [-2.484, 1.77, 13.054], [0.46, 2.748, 13.071], [-3.477, 4.71, 13.076], [0.374, 7.764, 13.092], [-4.296, 2.72, 13.093], [-0.585, 0.96, 13.095], [-0.495, 5.756, 13.107], [1.321, 4.721, 13.106], [-5.531, 5.825, 13.108], [-2.442, 6.612, 13.124], [-1.424, 3.721, 13.196], [-3.518, 9.772, 15.041], [-4.53, 2.753, 15.116], [-0.503, 0.716, 15.127], [0.503, 7.747, 15.135], [-4.54, 7.748, 15.17], [-1.533, 8.745, 15.172], [-5.527, 5.732, 15.154], [-3.502, 4.746, 15.2], [1.502, 4.766, 15.166], [-2.506, 1.735, 15.223], [-2.518, 6.743, 15.183], [-0.502, 5.745, 15.231], [0.494, 2.752, 15.24], [2.498, 6.759, 15.247], [-1.505, 3.744, 15.238], [-6.52, 3.753, 15.284], [-3.509, 9.722, 17.32], [-2.516, 6.747, 17.316], [0.471, 7.754, 17.321], [1.49, 4.743, 17.326], [-5.497, 5.764, 17.33], [-4.499, 2.741, 17.321], [-1.517, 3.754, 17.343], [-0.522, 0.759, 17.334], [-3.518, 4.743, 17.323], [-2.516, 1.739, 17.321], [0.494, 2.74, 17.328], [-6.515, 3.737, 17.282], [-1.518, 8.751, 17.287], [-0.508, 5.752, 17.329], [2.498, 6.745, 17.281], [-4.512, 7.75, 17.295], [-4.511, 7.747, 19.453], [-3.513, 4.748, 19.458], [-0.511, 5.75, 19.46], [0.491, 2.747, 19.462], [-6.513, 3.744, 19.456], [-1.513, 8.746, 19.445], [-2.514, 1.745, 19.466], [2.49, 6.746, 19.451], [-4.516, 2.742, 19.454], [0.492, 7.746, 19.452], [-0.509, 0.738, 19.458], [-3.512, 9.747, 19.441], [-2.514, 6.745, 19.457], [-1.512, 3.743, 19.478], [1.494, 4.747, 19.457], [-5.514, 5.742, 19.46], [-5.51, 5.757, 21.583], [-4.521, 2.733, 21.579], [-1.505, 3.753, 21.59], [-0.504, 0.748, 21.585], [-3.506, 9.73, 21.581], [-2.514, 6.755, 21.58], [0.478, 7.746, 21.58], [1.494, 4.74, 21.583], [-1.512, 8.744, 21.589], [-0.511, 5.742, 21.599], [2.496, 6.744, 21.615], [-4.511, 7.742, 21.598], [-3.514, 4.74, 21.617], [-2.512, 1.745, 21.626], [0.491, 2.743, 21.622], [-6.513, 3.739, 21.622]]}, "structure_relaxed_in_r2scan": {"lattice_angstrom": [[4.002, 8.004, 0.0], [-8.004, 4.002, 0.0], [0.648, -0.099, 38.707]], "species": ["Ti", "Ti", "Ti", "Ti", "Ti", "Ti", "Ti", "C", "C", "C", "Ti", "C", "C", "C", "C", "C", "Ti", "Ti", "Ti", "Ti", "Ti", "Ti", "Ti", "Ti", "C", "C", "C", "P", "P", "P", "P", "P", "P", "In", "In", "In", "In", "In", "P", "P", "P", "P", "P", "Ga", "Ga", "Ga", "Ga", "Ga", "P", "P", "P", "P", "P", "In", "In", "In", "In", "In", "P", "P", "P", "P", "P", "Ga", "Ga", "Ga", "Ga", "Ga", "P", "P", "P", "P", "P", "In", "In", "In", "In", "In", "P", "P", "P", "P", "P", "Ga", "Ga", "Ga", "Ga", "Ga", "P", "P", "P", "P", "P", "In", "In", "In", "In", "In", "P", "P", "P", "P", "P", "Ga", "Ga", "Ga", "Ga", "Ga", "P", "P", "P", "P", "P", "C", "C", "Ti", "C", "C", "C", "Ti", "Ti", "Ti", "C", "Ti", "Ti", "Ti", "Ti", "C", "C", "C", "C", "Ti", "Ti", "C", "Ti", "C", "Ti", "C", "Ti", "Ti", "Ti", "C", "Ti", "Ti", "Ti", "Ti", "Ti", "Ti", "Ti", "Ti", "Ti", "C", "C", "C", "C", "C", "C", "C", "C", "Ti", "Ti", "Ti", "Ti", "Ti", "Ti", "Ti", "Ti", "C", "C", "C", "C", "C", "C", "C", "C", "Ti", "Ti", "Ti", "Ti", "Ti", "Ti", "Ti", "Ti", "C", "C", "C", "C", "C", "C", "C", "C"], "cartesian_positions_angstrom": [[1.841, 6.86, -15.117], [-4.152, 4.841, -15.096], [-0.179, 2.852, -15.066], [-2.132, 8.819, -15.052], [-3.163, 1.863, -15.06], [-7.149, 3.852, -15.069], [-1.177, 5.845, -15.057], [0.839, 4.859, -14.983], [-0.141, 7.848, -14.991], [-3.16, 6.831, -14.992], [-5.154, 7.823, -15.04], [-6.154, 5.842, -14.961], [-5.15, 2.842, -14.94], [-4.17, 9.846, -14.955], [-1.167, 0.846, -14.928], [-2.174, 3.861, -14.935], [0.818, 4.895, -12.983], [-4.123, 9.701, -12.98], [-5.254, 2.658, -12.921], [-0.25, 7.763, -12.953], [-1.157, 0.834, -12.914], [-6.084, 5.945, -12.95], [-3.077, 6.907, -12.923], [-2.127, 4.077, -12.856], [-5.146, 7.834, -12.889], [-2.186, 8.791, -12.894], [-1.16, 5.872, -12.87], [-0.16, 2.889, -12.403], [-7.113, 3.855, -12.301], [-3.174, 1.918, -12.247], [1.848, 6.83, -12.123], [-1.782, 8.424, -11.146], [-4.99, 7.48, -11.146], [-2.161, 5.693, -10.159], [-2.063, 2.73, -9.898], [2.03, 5.6, -9.794], [-5.965, 5.38, -9.737], [-1.964, 10.537, -9.662], [-0.108, 5.967, -8.487], [-0.06, 2.01, -8.422], [-3.944, 5.987, -8.279], [-4.019, 10.035, -8.266], [-3.92, 2.043, -8.261], [-3.967, 4.023, -6.937], [-3.985, 7.992, -7.01], [-0.096, 0.051, -7.016], [0.008, 4.008, -7.079], [0.01, 7.965, -7.105], [-6.043, 4.012, -5.721], [1.995, 4.006, -5.73], [1.948, 7.998, -5.702], [-1.951, 4.002, -5.687], [-1.971, 8.002, -5.731], [-2.001, 10.005, -4.164], [-6.003, 6.003, -4.164], [2.001, 6.003, -4.164], [-2.001, 2.001, -4.164], [-2.001, 6.003, -4.164], [0.0, 10.005, -2.616], [-4.002, 6.003, -2.616], [-4.002, 10.005, -2.616], [0.0, 2.001, -2.616], [0.0, 6.003, -2.616], [-4.002, 4.002, -1.308], [-4.002, 8.004, -1.308], [0.0, 0.0, -1.308], [0.0, 4.002, -1.308], [0.0, 8.004, -1.308], [-6.003, 4.002, 0.0], [2.001, 4.002, 0.0], [2.001, 8.004, 0.0], [-2.001, 4.002, 0.0], [-2.001, 8.004, 0.0], [-2.001, 10.005, 1.549], [-6.003, 6.003, 1.549], [2.001, 6.003, 1.549], [-2.001, 2.001, 1.549], [-2.001, 6.003, 1.549], [0.0, 10.005, 3.098], [-4.002, 6.003, 3.098], [-4.002, 10.005, 3.098], [0.0, 2.001, 3.098], [0.0, 6.003, 3.098], [-4.002, 4.002, 4.406], [-4.002, 8.004, 4.406], [0.0, 0.0, 4.406], [0.0, 4.002, 4.406], [0.0, 8.004, 4.406], [-6.008, 4.046, 5.714], [1.973, 4.005, 5.706], [2.0, 8.03, 5.758], [-1.974, 3.957, 5.701], [-1.992, 7.961, 5.718], [-1.932, 10.006, 7.178], [-1.914, 5.928, 7.255], [1.935, 5.987, 7.263], [-6.155, 6.046, 7.3], [-1.913, 2.035, 7.351], [-4.028, 5.964, 8.632], [-3.965, 10.034, 8.688], [-3.982, 2.016, 8.81], [0.022, 5.842, 8.95], [-0.032, 1.959, 9.109], [-3.754, 8.014, 9.81], [-4.48, 4.017, 10.052], [0.112, 7.954, 9.97], [-4.066, 11.796, 10.26], [0.032, 3.916, 10.695], [-1.754, 8.113, 11.325], [-5.353, 7.493, 11.358], [-2.765, 4.711, 11.42], [-6.305, 3.788, 11.819], [2.488, 6.859, 12.145], [-4.576, 7.75, 12.982], [-1.515, 8.781, 12.978], [-3.478, 9.572, 13.03], [-2.482, 1.766, 13.072], [0.455, 2.754, 13.065], [-3.466, 4.71, 13.071], [0.377, 7.759, 13.105], [-4.287, 2.717, 13.099], [-0.591, 0.966, 13.093], [-0.488, 5.751, 13.121], [1.326, 4.733, 13.129], [-5.527, 5.837, 13.12], [-2.441, 6.612, 13.117], [-1.415, 3.728, 13.216], [-3.513, 9.765, 15.046], [-4.516, 2.752, 15.116], [-0.507, 0.729, 15.12], [0.502, 7.747, 15.143], [-4.546, 7.748, 15.184], [-1.531, 8.736, 15.181], [-5.524, 5.742, 15.156], [-3.49, 4.749, 15.199], [1.494, 4.767, 15.17], [-2.507, 1.732, 15.242], [-2.513, 6.742, 15.183], [-0.496, 5.751, 15.243], [0.491, 2.748, 15.255], [2.499, 6.768, 15.261], [-1.501, 3.751, 15.24], [-6.519, 3.749, 15.29], [-3.509, 9.728, 17.341], [-2.516, 6.756, 17.314], [0.472, 7.755, 17.333], [1.5, 4.747, 17.338], [-5.501, 5.761, 17.339], [-4.503, 2.743, 17.331], [-1.524, 3.75, 17.34], [-0.514, 0.759, 17.352], [-3.511, 4.748, 17.319], [-2.514, 1.747, 17.317], [0.495, 2.743, 17.32], [-6.508, 3.743, 17.273], [-1.518, 8.752, 17.284], [-0.511, 5.76, 17.324], [2.499, 6.749, 17.276], [-4.514, 7.754, 17.29], [-4.513, 7.744, 19.447], [-3.509, 4.754, 19.435], [-0.513, 5.747, 19.446], [0.485, 2.752, 19.449], [-6.508, 3.749, 19.454], [-1.512, 8.746, 19.438], [-2.514, 1.746, 19.457], [2.489, 6.751, 19.442], [-4.514, 2.748, 19.445], [0.492, 7.752, 19.44], [-0.508, 0.744, 19.448], [-3.51, 9.75, 19.429], [-2.514, 6.744, 19.444], [-1.512, 3.75, 19.465], [1.491, 4.751, 19.444], [-5.513, 5.746, 19.447], [-5.515, 5.758, 21.552], [-4.521, 2.736, 21.55], [-1.51, 3.749, 21.557], [-0.505, 0.753, 21.551], [-3.499, 9.738, 21.546], [-2.511, 6.761, 21.554], [0.477, 7.753, 21.547], [1.488, 4.742, 21.552], [-1.512, 8.749, 21.574], [-0.51, 5.752, 21.575], [2.496, 6.748, 21.592], [-4.51, 7.749, 21.574], [-3.51, 4.752, 21.604], [-2.51, 1.751, 21.604], [0.488, 2.752, 21.6], [-6.511, 3.744, 21.594]]}}], "notes_on_the_results": {"notes": ["in cells 1, 2 and 3 the two interfaces together are rich in the semiconductor's anions, as the search could choose among a face's endings and add atoms; a real contact with fewer to draw on could have another barrier", "the search could add or remove atoms at the chemical potentials given, as if from a reservoir, and the interface energy includes what that gained; had the two crystals been their only source, with pure elements left over or the alloy's proportions shifted, the same cells would give 1.61 J/m², or less if those elements reacted in turn", "along (001) this ordered alloy is a stack of pure planes, and the search tried only three of each face's four endings, so which parent compound's layer meets the contact, and a surplus of up to a plane, may come from that limit or from only a slight preference"]}, "run_times": ["structure search with the learned potential PET-MAD, 6 runs (107 to 236 atoms): 677 to 1,109 s each on 16 vCPUs (AMD EPYC).", "r²SCAN relaxation in our DFT code, 3 runs (186 to 236 atoms): 187 to 515 s each on 16 vCPUs (AMD EPYC, Intel Xeon).", "r²SCAN single point in our DFT code (236 atoms): 511 s on 60 vCPUs (AMD EPYC).", "r²SCAN single point in our DFT code (186 atoms): 295 s on 16 vCPUs (AMD EPYC).", "r²SCAN single point in our DFT code (191 atoms): 138 s on 60 vCPUs (AMD EPYC)."]}